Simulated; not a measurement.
{"material": "amorphous Si₈₇Al₁₃ oxynitride with 76% N", "nominal_atomic_percent": {"Al": 5.41, "N": 44.36, "O": 14.01, "Si": 36.22}, "how_its_cells_were_made": "The learned potential PET-MAD-S 1.6 cooled 6 melts of about 102 atoms (starting temperature 3700 to 4200 K) at 82 to 92 K/ps, with its pressure corrected to DFT's, to 45% of their starting temperature, and then to 300 K in a few ps. VASP, in r²SCAN+rVV10 without spin, then relaxed each glass's atoms and volume at 0 K. Springs kept the hot anions from pairing. So fast a quench leaves more disorder than a real glass has, and the composition may really crystallise or unmix.", "cell": "Number 2 of 6. One cell's values scatter about the glass's.", "atoms_in_the_cell": {"Al": 6, "N": 46, "O": 14, "Si": 37}, "structure": {"method": "A learned potential's quench, last relaxed in r²SCAN+rVV10 by our DFT code.", "cubic_cell_side_angstrom": 10.481, "positions_angstrom": {"Al": [[7.63, 8.22, 5.16], [1.5, 5.17, 1.47], [7.77, 5.47, 2.65], [9.62, 1.27, 4.94], [4.89, 10.4, 3.27], [3.96, 5.23, 7.88]], "N": [[8.64, 5.25, 4.36], [5.19, 0.32, 1.52], [5.58, 1.27, 7.48], [6.53, 2.62, 9.79], [0.22, 4.24, 5.86], [1.91, 10.38, 5.57], [0.67, 6.8, 7.69], [6.01, 7.33, 5.38], [0.06, 0.1, 9.62], [8.22, 2.4, 4.46], [2.92, 7.75, 5.51], [0.15, 4.09, 8.25], [3.21, 6.49, 9.12], [3.33, 1.11, 3.12], [2.03, 3.61, 2.28], [9.42, 7.67, 9.59], [9.75, 9.16, 1.41], [7.13, 9.71, 6.25], [6.29, 4.64, 5.23], [5.81, 5.57, 7.66], [4.73, 8.62, 3.41], [6.75, 10.27, 9.86], [3.28, 5.55, 1.36], [5.41, 5.24, 10.19], [0.37, 1.33, 1.78], [4.12, 3.47, 8.48], [6.05, 6.18, 2.77], [2.21, 9.08, 8.03], [8.68, 6.62, 1.59], [9.27, 9.25, 7.63], [5.53, 1.07, 4.6], [4.63, 3.61, 3.37], [4.18, 2.85, 0.77], [6.56, 7.87, 8.83], [10.41, 1.54, 6.8], [7.57, 3.74, 1.94], [7.79, 1.29, 1.55], [4.94, 7.81, 0.58], [4.44, 9.53, 6.11], [2.59, 5.22, 6.6], [8.18, 7.14, 6.81], [0.96, 1.75, 4.34], [2.59, 0.49, 0.16], [7.01, 8.9, 1.86], [0.12, 5.23, 0.28], [3.32, 2.31, 5.87]], "O": [[3.86, 5.85, 4.28], [8.03, 5.54, 9.57], [1.31, 9.67, 3.01], [8.28, 1.21, 8.24], [8.64, 8.08, 3.8], [8.28, 3.6, 6.74], [9.38, 0.06, 3.75], [1.18, 2.7, 10.13], [1.15, 5.94, 4.19], [2.82, 1.1, 7.97], [4.4, 9.7, 9.17], [9.13, 2.97, 10.23], [10.25, 3.83, 3.11], [1.36, 8.15, 10.23]], "Si": [[7.75, 2.34, 2.86], [5.27, 5.15, 3.91], [5.72, 0.19, 6.11], [6.72, 1.21, 8.8], [6.78, 10.45, 1.09], [7.52, 8.68, 7.58], [10.31, 4.92, 4.36], [0.01, 3.79, 9.89], [8.54, 8.18, 2.19], [2.8, 9.18, 6.41], [4.25, 2.21, 4.34], [2.54, 6.15, 5.16], [1.99, 0.31, 3.92], [5.05, 3.54, 9.91], [4.58, 8.14, 5.04], [7.84, 3.95, 5.18], [9.85, 3.28, 7.0], [6.58, 6.06, 6.29], [9.63, 7.56, 7.85], [1.0, 1.19, 0.18], [5.63, 7.78, 2.2], [6.52, 6.06, 9.1], [3.64, 3.94, 1.96], [3.82, 1.21, 1.21], [4.12, 6.34, 0.11], [2.93, 10.29, 9.05], [1.0, 5.15, 7.16], [5.62, 8.87, 9.82], [1.71, 1.54, 6.02], [10.37, 8.91, 10.31], [9.19, 6.25, 0.04], [1.93, 7.54, 8.78], [9.66, 0.34, 8.13], [0.85, 2.64, 2.84], [10.35, 10.3, 2.49], [7.73, 2.78, 0.52], [4.06, 2.15, 7.47]]}}, "density": {"method": "The volume that VASP's r²SCAN+rVV10 gave after the learned potential's quench.", "known_error": "It was 4% from the measured density (root mean square) in 45 oxide glasses and dense films.", "g_per_cm3": 2.98}, "thermal_conductivity": {"method": "Calculated by the harmonic theory of Allen and Feldman, in r²SCAN+rVV10 without spin, by our plane-wave PAW DFT code. That relaxed the cell's atoms again at its volume, to 0.003 eV/Å, and found its force constants by perturbation theory, at 500 eV and Γ. They were interpolated to 4×4×4 wavevectors, with the long-ranged forces of the Born charges. A mode's diffusivity sums its couplings to the others by the heat flux, and we gave that sum's delta function a Gaussian's standard deviation of 1.7 meV, which is four spacings of the lower half of the modes. The modes have Bose–Einstein statistics, and the structure is frozen at every temperature. Anharmonicity, the long free paths of sound waves, any electrons' heat and a film's interfaces are left out.", "known_error": "It usually reads low, and it failed its check on films. For about 55 bulk oxide glasses at room temperature, it gave a median 0.8 of the measured value, and 0.65 to 1.1 for eight in ten. About a quarter of those were measured as diffusivities, which we multiplied by our own heat capacities. For 19 oxide and nitride films the median was 0.8 too, but that range was 0.5 to 1.6, and it predicted the changes between one laboratory's films no better than assuming none. In–Zn and In–Ga–Zn oxides read 0.45 to 0.75, and no oxide of Hf or Zr could be checked. Other temperatures are nearly unchecked, and the cold values can be much lower still, as Si₃N₄'s was at 100 K.", "cautions": ["Some of these results are doubtful; see the notes after them."], "at_300_k_w_per_m_k": 1.3, "along_x_y_and_z_at_300_k_w_per_m_k": [1.18, 1.33, 1.39], "by_temperature_w_per_m_k": {"100 K": 0.484, "150 K": 0.777, "200 K": 1.0, "250 K": 1.17, "300 K": 1.3, "400 K": 1.47, "500 K": 1.58, "600 K": 1.65}, "notes_on_the_results": {"cautions": ["In this cell, halving or doubling the Gaussian changes the value at 100 K by 14%."]}}, "dielectric_response": {"method": "Perturbation theory in r²SCAN+rVV10 by our DFT code, on a shifted 2×2×2 mesh, with the ions' part from the harmonic modes at Γ. One soft mode can dominate that part in a cell.", "known_error": "These weren't themselves checked against measurements. In 356 oxide cells both constants were a median 2% above those of a method in VASP, whose static constant erred by about 25% against measured oxides. That one was 1.6 to 1.8 times too high for five of nine films with much La or Zr, and only 0.4 to 0.6 of the four highest measured constants, those of Nb₂O₅, SrTa₂O₆, LaLuO₃ and a bismuth borate.", "electronic_dielectric_constant": 3.78, "static_dielectric_constant": 8.21, "mean_born_charges_e": {"Al": 2.69, "N": -2.37, "O": -1.99, "Si": 3.27}}, "run_times": ["r²SCAN+rVV10 relaxation, perturbation theory with a field and Allen–Feldman sums in our DFT code (103 atoms): 354 s on 16 vCPUs (AMD EPYC)."]}